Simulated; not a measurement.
{"material": "amorphous SiO₂/largely crystalline HfO₂ with an oxide layer of 50% Po and 50% Zr", "family": "dipole layers between amorphous silica and largely crystalline hafnia", "design": {"dopant": "Zr", "codopant": "Po", "share": 50}, "added_cations_1e14_per_cm2": {"Po": 3.63, "Zr": 3.63}, "method": "Learned potentials made this structure. NEP89 quenched the two films, and PET-MAD relaxed them, and then, with every mass set to 25 u, melted the middle of the stack at 5000 K, held it at 3200 K for 4.5 ps, cooled it to 1400 K in 9 ps and then to 100 K, and relaxed it. r²SCAN at 500 eV (PAW, Γ point, dipole correction) then relaxed it for up to 12 steps, towards 0.12 eV/Å. Atoms tagged 0 stayed where the potentials put them, and those tagged 2 moved as one body. The undoped stacks' and crystalline oxides' values were calculated beforehand in the DFT code, with the same PAW files. A threshold shift is the vacuum step of a blank, which is the same stack with a layer of HfO₂, less this stack's.", "check_against_measurements": "This method missed its check: for six elements, differences between mean shifts were 0.32 V off, where 0.25 was allowed and predicting no change gives 0.44. That supports a large change's direction, and not its size. The other quantities are unchecked. No measured shift was compared for Po. No measured shift was compared for Zr.", "limits": "There is no silicon channel, gate metal or fixed charge, and the layer was put at the interface by hand. The potentials have no explicit long-range electrostatics. PET-MAD's energies favour large dipoles more than r²SCAN's do, so it probably exaggerates differences between layers. The slab's free faces can set its gap. The melt's height is fixed by an assumed volume for each oxide, which the added thickness mostly repeats.", "note": "This is one small glass. Its step scatters from glass to glass by 0.6 to 1.2 V, depending on the layer, so only the mean of many is a prediction. A state's shares are as the DFT code divides it among the atoms, and another division would give other shares.", "zero_of_the_shifts": "The blank only adds HfO₂ to HfO₂, which should shift nothing, yet its vacuum step lies 0.26 ± 0.05 V from that of the stack with no layer, for an unknown cause. So the zero of these shifts is unsure by about that much, and those from the blank were mostly more negative than the measured ones.", "threshold_shift_of_all_cells_V": {"mean": -0.656, "standard_error": 0.065, "cells": 125, "mean_from_the_stack_with_no_layer": -0.385}, "r2SCAN": {"vacuum_step_hafnia_less_silica_eV": -1.03, "slab_gap_eV": 3.096, "highest_filled_state_shares": {"O": 0.94, "Si": 0.0, "Hf": 0.05, "Zr": 0.0, "Po": 0.01}, "lowest_empty_state_shares": {"O": 0.47, "Si": 0.03, "Hf": 0.02, "Zr": 0.01, "Po": 0.47}, "threshold_shift_V": -0.831, "largest_force_left_eV_per_angstrom": 0.043, "dopants": {"Po": {"effective_coordination_number": 3.67, "oxygen_bond_angstrom": 2.081, "share_of_its_oxygens_on_Si": 0.33, "share_of_its_oxygens_on_Hf": 0.4}, "Zr": {"effective_coordination_number": 5.89, "oxygen_bond_angstrom": 2.113, "share_of_its_oxygens_on_Si": 0.0, "share_of_its_oxygens_on_Hf": 0.75}}, "Si_O_Si_bridges": 44, "oxygens_on_one_Si": 8, "O_O_bonds": 0}, "structure_from_the_learned_potentials": {"cell_angstrom": [10.5, 10.5, 29.0], "elements": "O O O O Si O Si O O O O O Si O O Si Si Si O Si Si O O O Si O Si O O Si O O O Si O O O O O Si Si O O Si O O O O O Si Si O O O O O O Si Si O Si O O O Si Si O O Si O O Si O Hf Hf O O O O O O O O O O O O Hf O O Hf Hf O O O Hf Hf O O Hf O Hf Hf O Hf Hf Hf Hf O O Hf O Hf O O O O O O O O O O Hf O O O O Hf Hf Hf Hf O O O O Hf O Hf O O Hf O O Zr Po O O O O Zr O O O O O O O Po Po O O O Zr Zr O O Po", "tags": "010011110010000101000110111100010010000011101100100010111111000110101101212112222211122112221222111211121121112222121111211121222112122222212111111111111111111111111111", "positions_angstrom": [[7.958, 3.794, 7.458], [6.225, 8.612, 9.823], [5.118, 6.359, 5.158], [9.864, 5.05, 5.907], [2.895, 9.713, 9.336], [1.175, 3.017, 9.841], [4.365, 3.682, 10.075], [2.784, 8.878, 10.717], [9.252, 0.925, 7.609], [0.346, 1.408, 5.476], [5.741, 7.411, 16.053], [6.62, 9.999, 7.472], [1.799, 3.466, 8.42], [5.679, 4.941, 7.246], [5.818, 0.955, 5.299], [1.655, 7.819, 11.222], [1.825, 1.175, 6.154], [6.695, 9.827, 10.82], [1.164, 7.209, 6.364], [4.845, 2.131, 5.849], [5.746, 4.946, 5.614], [5.913, 3.602, 9.51], [7.627, 3.517, 13.913], [1.703, 10.051, 6.159], [2.1, 1.879, 10.582], [7.532, 0.352, 9.848], [8.05, 7.473, 11.972], [10.249, 3.584, 13.983], [5.318, 7.782, 7.487], [0.31, 5.913, 6.938], [3.46, 8.271, 5.813], [3.625, 2.41, 10.879], [8.858, 8.914, 8.638], [5.643, 9.071, 8.421], [5.416, 0.016, 11.462], [2.117, 8.838, 8.238], [7.311, 4.863, 5.149], [4.976, 3.59, 5.097], [1.847, 2.175, 7.442], [2.095, 8.552, 6.639], [9.519, 7.536, 9.294], [1.747, 5.91, 18.315], [10.018, 0.438, 10.096], [9.296, 1.217, 5.98], [2.372, 6.386, 11.324], [3.345, 3.91, 8.825], [4.357, 10.012, 8.738], [9.771, 6.56, 7.964], [8.489, 6.961, 10.457], [6.4, 3.652, 7.93], [5.002, 7.804, 5.887], [8.697, 2.614, 5.403], [0.402, 7.774, 10.169], [8.28, 0.032, 5.43], [10.21, 8.973, 14.95], [10.005, 10.103, 12.624], [4.404, 4.816, 11.237], [8.892, 0.044, 8.97], [10.191, 0.864, 11.656], [4.682, 9.286, 14.254], [6.719, 10.214, 5.834], [3.318, 1.574, 5.576], [5.481, 2.404, 7.359], [1.246, 1.394, 11.864], [10.348, 8.711, 13.372], [8.514, 4.124, 5.961], [2.236, 0.638, 9.576], [6.064, 8.851, 5.21], [8.988, 2.646, 13.63], [6.01, 1.335, 13.791], [1.253, 4.799, 7.671], [3.37, 5.524, 12.266], [6.345, 2.404, 22.079], [9.055, 9.416, 19.757], [7.81, 2.402, 23.472], [5.082, 0.86, 16.794], [2.333, 2.282, 18.218], [1.092, 5.904, 22.082], [1.093, 9.409, 22.079], [1.095, 2.407, 22.089], [9.068, 9.417, 21.881], [3.856, 7.658, 23.838], [4.636, 3.042, 18.038], [2.574, 7.98, 16.285], [9.632, 4.688, 17.724], [6.662, 4.15, 23.901], [3.819, 9.418, 21.882], [1.029, 0.715, 18.622], [4.146, 6.441, 13.395], [3.855, 4.156, 23.848], [5.232, 7.652, 22.372], [7.815, 5.901, 23.47], [9.941, 7.614, 20.29], [1.418, 7.657, 23.891], [9.071, 2.405, 21.89], [5.226, 0.654, 22.371], [9.637, 0.092, 16.0], [0.258, 6.117, 15.395], [5.053, 0.675, 20.03], [10.476, 0.657, 22.374], [2.501, 0.691, 20.138], [5.919, 7.481, 18.286], [3.645, 9.548, 19.736], [6.668, 7.652, 23.897], [3.374, 5.962, 19.764], [6.498, 0.331, 18.343], [7.815, 9.406, 23.468], [3.716, 2.457, 19.788], [10.27, 0.581, 20.287], [7.795, 4.218, 19.998], [2.565, 5.904, 23.468], [6.342, 9.404, 22.082], [2.563, 2.406, 23.476], [9.102, 4.156, 23.845], [2.476, 4.113, 19.921], [1.411, 0.654, 23.9], [9.352, 7.497, 12.94], [7.149, 2.361, 18.366], [2.444, 7.852, 19.655], [10.376, 4.304, 20.188], [9.102, 0.654, 23.846], [7.314, 8.83, 18.942], [5.03, 4.111, 20.298], [9.128, 5.8, 19.674], [6.659, 0.654, 23.897], [1.282, 8.25, 12.75], [3.853, 0.657, 23.844], [1.414, 4.158, 23.903], [10.48, 7.657, 22.369], [8.719, 2.382, 19.779], [1.222, 4.591, 14.649], [10.479, 4.154, 22.377], [0.727, 0.944, 16.58], [9.069, 5.907, 21.885], [9.107, 7.658, 23.838], [3.822, 5.902, 21.885], [2.564, 9.409, 23.466], [3.82, 2.409, 21.89], [5.227, 4.151, 22.376], [2.468, 4.512, 13.134], [6.343, 5.9, 22.086], [1.08, 3.971, 18.372], [4.973, 7.65, 20.17], [10.241, 2.36, 18.504], [1.367, 7.91, 17.828], [4.339, 0.457, 13.195], [6.851, 4.499, 16.457], [9.177, 2.037, 12.132], [3.107, 0.69, 15.218], [2.498, 9.835, 17.989], [6.27, 4.232, 18.539], [4.72, 3.36, 15.2], [7.451, 6.152, 18.436], [7.941, 0.079, 17.005], [8.926, 1.433, 14.705], [7.6, 9.036, 11.89], [9.788, 7.205, 17.805], [10.37, 9.545, 18.173], [5.838, 6.029, 14.499], [6.606, 2.496, 15.48], [6.928, 6.599, 12.757], [4.935, 9.246, 18.024], [1.911, 3.792, 16.29], [3.891, 9.495, 16.131], [3.491, 2.298, 16.431], [7.808, 0.582, 19.95], [4.725, 5.833, 18.3], [8.958, 6.049, 16.4]]}, "structure_after_r2SCAN": {"cell_angstrom": [10.5, 10.5, 29.0], "elements": "O O O O Si O Si O O O O O Si O O Si Si Si O Si Si O O O Si O Si O O Si O O O Si O O O O O Si Si O O Si O O O O O Si Si O O O O O O Si Si O Si O O O Si Si O O Si O O Si O Hf Hf O O O O O O O O O O O O Hf O O Hf Hf O O O Hf Hf O O Hf O Hf Hf O Hf Hf Hf Hf O O Hf O Hf O O O O O O O O O O Hf O O O O Hf Hf Hf Hf O O O O Hf O Hf O O Hf O O Zr Po O O O O Zr O O O O O O O Po Po O O O Zr Zr O O Po", "tags": "010011110010000101000110111100010010000011101100100010111111000110101101212112222211122112221222111211121121112222121111211121222112122222212111111111111111111111111111", "positions_angstrom": [[7.958, 3.794, 7.458], [6.277, 8.623, 9.799], [5.118, 6.359, 5.158], [9.864, 5.05, 5.907], [2.887, 9.755, 9.313], [1.189, 3.037, 9.851], [4.407, 3.694, 10.033], [2.726, 8.991, 10.726], [9.252, 0.925, 7.609], [0.346, 1.408, 5.476], [5.916, 7.536, 15.813], [6.62, 9.999, 7.472], [1.799, 3.466, 8.42], [5.679, 4.941, 7.246], [5.818, 0.955, 5.299], [1.685, 7.808, 11.132], [1.825, 1.175, 6.154], [6.763, 9.846, 10.777], [1.164, 7.209, 6.364], [4.845, 2.131, 5.849], [5.746, 4.946, 5.614], [5.954, 3.567, 9.499], [7.718, 3.538, 13.6], [1.703, 10.051, 6.159], [2.147, 1.912, 10.562], [7.627, 0.377, 9.843], [8.052, 7.47, 11.938], [10.341, 3.562, 13.681], [5.318, 7.782, 7.487], [0.31, 5.913, 6.938], [3.46, 8.271, 5.813], [3.658, 2.462, 10.883], [8.858, 8.914, 8.638], [5.643, 9.071, 8.421], [5.471, 0.084, 11.315], [2.117, 8.838, 8.238], [7.311, 4.863, 5.149], [4.976, 3.59, 5.097], [1.847, 2.175, 7.442], [2.095, 8.552, 6.639], [9.516, 7.536, 9.279], [1.923, 6.041, 18.002], [10.154, 0.315, 10.021], [9.296, 1.217, 5.98], [2.488, 6.425, 11.071], [3.358, 3.894, 8.8], [4.357, 10.012, 8.738], [9.771, 6.56, 7.964], [8.492, 6.955, 10.43], [6.4, 3.652, 7.93], [5.002, 7.804, 5.887], [8.697, 2.614, 5.403], [0.401, 7.778, 10.131], [8.28, 0.032, 5.43], [10.323, 8.902, 14.887], [10.131, 10.022, 12.565], [4.524, 4.883, 11.118], [8.95, 0.028, 8.951], [10.297, 0.767, 11.571], [4.731, 9.353, 13.993], [6.719, 10.214, 5.834], [3.318, 1.574, 5.576], [5.481, 2.404, 7.359], [1.329, 1.34, 11.827], [10.425, 8.609, 13.312], [8.514, 4.124, 5.961], [2.304, 0.719, 9.506], [6.064, 8.851, 5.21], [9.057, 2.646, 13.369], [6.153, 1.301, 13.641], [1.253, 4.799, 7.671], [3.449, 5.6, 12.088], [6.552, 2.547, 21.743], [9.222, 9.557, 19.444], [8.017, 2.544, 23.136], [5.26, 1.007, 16.487], [2.506, 2.405, 17.903], [1.299, 6.047, 21.746], [1.3, 9.551, 21.743], [1.302, 2.55, 21.753], [9.275, 9.56, 21.545], [4.063, 7.801, 23.502], [4.816, 3.188, 17.708], [2.756, 8.049, 16.018], [9.784, 4.794, 17.362], [6.87, 4.292, 23.565], [4.027, 9.561, 21.546], [1.194, 0.847, 18.285], [4.146, 6.498, 13.252], [4.062, 4.299, 23.513], [5.439, 7.795, 22.036], [8.022, 6.044, 23.135], [10.148, 7.769, 19.948], [1.625, 7.8, 23.555], [9.278, 2.548, 21.554], [5.433, 0.797, 22.035], [9.784, 0.142, 15.763], [0.366, 6.161, 15.029], [5.232, 0.818, 19.718], [10.684, 0.8, 22.038], [2.68, 0.826, 19.809], [6.096, 7.62, 17.982], [3.807, 9.676, 19.434], [6.875, 7.795, 23.561], [3.557, 6.092, 19.446], [6.654, 0.47, 18.071], [8.022, 9.548, 23.132], [3.9, 2.594, 19.468], [10.459, 0.704, 19.948], [7.993, 4.352, 19.677], [2.772, 6.047, 23.132], [6.549, 9.546, 21.746], [2.77, 2.548, 23.14], [9.309, 4.299, 23.509], [2.664, 4.241, 19.592], [1.618, 0.797, 23.564], [9.345, 7.469, 12.915], [7.334, 2.507, 18.038], [2.618, 7.981, 19.345], [10.57, 4.463, 19.844], [9.309, 0.796, 23.51], [7.478, 8.977, 18.641], [5.224, 4.245, 19.959], [9.318, 5.95, 19.344], [6.866, 0.797, 23.561], [1.324, 8.073, 12.695], [4.06, 0.8, 23.509], [1.621, 4.301, 23.567], [10.687, 7.8, 22.033], [8.902, 2.527, 19.46], [1.287, 4.6, 14.342], [10.686, 4.296, 22.041], [0.848, 1.083, 16.25], [9.276, 6.05, 21.549], [9.314, 7.801, 23.502], [4.029, 6.045, 21.549], [2.771, 9.552, 23.13], [4.027, 2.552, 21.554], [5.434, 4.293, 22.04], [2.529, 4.519, 12.847], [6.55, 6.043, 21.75], [1.258, 4.109, 18.05], [5.144, 7.784, 19.848], [10.427, 2.503, 18.194], [1.518, 8.024, 17.534], [4.434, 0.561, 13.014], [6.988, 4.656, 16.13], [9.244, 1.942, 11.915], [3.231, 0.813, 15.001], [2.642, 9.946, 17.674], [6.466, 4.382, 18.232], [4.88, 3.466, 14.855], [7.606, 6.293, 18.168], [8.08, 0.219, 16.731], [8.987, 1.468, 14.48], [7.631, 9.046, 11.871], [9.971, 7.289, 17.508], [10.497, 9.692, 17.816], [5.823, 6.037, 14.397], [6.746, 2.557, 15.215], [6.94, 6.592, 12.715], [5.095, 9.391, 17.736], [2.072, 3.916, 15.984], [4.019, 9.609, 15.885], [3.657, 2.452, 16.138], [7.987, 0.732, 19.646], [4.892, 5.967, 17.975], [9.126, 6.188, 16.083]]}, "run_times": ["melt and quench of 2 cells with the learned potential PET-MAD, 64 runs (168 atoms): 2,238 to 5,325 s each on 4 vCPUs (AMD EPYC, Intel Xeon).", "r²SCAN relaxation, 127 runs (168 atoms): 553 to 5,381 s each on 16 vCPUs (AMD EPYC, Intel Xeon).", "HSE06 single point, 4 runs (168 atoms): 785 to 1,457 s each on 16 vCPUs (AMD EPYC, Intel Xeon)."]}